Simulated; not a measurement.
{"series": "RuO2* → RuO* + O* on Ru(0001)", "what_changes": "the layer that covers the face", "about": "These values are gathered from the members' own records, and the series may have further members that aren't given here. A pair of members is compared in the methods that have both. The methods disagree on it if two put it in opposite orders, each by more than any stated margin, and it's otherwise too close to tell if one is within that margin. Signs are counted likewise. A percentage is null where the mean size is within the margin. Agreement between methods doesn't show that they're right.", "quantities": [{"quantity": "the top above the free molecule, in eV", "methods_and_checks": ["Plane-wave PAW DFT. rev-vdW-DF2 made the structures and vibrations, from starts that learned potentials proposed, and r²SCAN+rVV10, optB88-vdW and RPBE are single points on those structures. optB88-vdW is close kin to rev-vdW-DF2, so their agreement shows little. RPBE has no dispersion, so it binds large fragments too weakly, to the slab and to each other. A star marks what is adsorbed. Energies are electronic, with no zero-point energy unless they say so. PET-MAD ran with D3 dispersion. A covered cell keeps its whole layer, and no barrier to getting through that is counted. Against 15 barriers of small molecules on Ru, Rh, Ir and NiAl, derived from measurements (three are those of functionals that match molecular beams, one of them RPBE), the mean absolute error was 0.41 eV (46% of the mean size) in rev-vdW-DF2, 0.50 (55%) in r²SCAN+rVV10, 0.35 (39%) in optB88-vdW and 0.16 (18%) in RPBE. On average rev-vdW-DF2 put the 7 from the gas 0.56 eV (77%) too low, the 5 splittings on the surface 0.29 eV (31%) too low and the 3 recombinations 0.28 eV (22%) too high. In rev-vdW-DF2, 29 differences between them of over 0.2 eV (0.87 on average) were 58% off, and 86% had the right sign. So rev-vdW-DF2 missed our pass mark (0.2 eV and 25%, with differences under 50% off and 85% right in sign). RPBE met it. Trends between faces are barely tested. No measured case had a halogen, a precursor or a large ligand, or was on Mo or a silicide. That check is of clean faces. Among spectators only two values were checked, water's binding among O on Ru and CO's barrier to burning among O on Rh (with 0.44 of a layer, against the measured 0.5), and the mean absolute error was 0.18 eV (20% of the mean size) in rev-vdW-DF2, 0.33 (37%) in r²SCAN+rVV10, 0.18 (21%) in optB88-vdW and 0.27 (30%) in RPBE. These are too few for a pass."], "members": [{"member": "none", "rev-vdW-DF2": -4.83, "r²SCAN+rVV10": -5.32, "optB88-vdW": -4.76, "RPBE": -3.33}, {"member": "C*, 4 in the cell, or 3.9 a nm²", "note": "Its own record lists doubts.", "rev-vdW-DF2": -4.31, "r²SCAN+rVV10": -4.58, "optB88-vdW": -4.21, "RPBE": -3.16}, {"member": "CO*, 4 in the cell, or 3.9 a nm²", "note": "Its own record lists doubts.", "rev-vdW-DF2": -4.31, "r²SCAN+rVV10": -4.7, "optB88-vdW": -4.26, "RPBE": -2.62}, {"member": "O*, 4 in the cell, or 3.9 a nm²", "note": "Its own record lists doubts. ", "rev-vdW-DF2": -3.85, "r²SCAN+rVV10": -4.12, "optB88-vdW": -3.78, "RPBE": -2.37}, {"member": "I*, 6 in the cell, or 5.9 a nm²", "note": "Its own record lists doubts.", "rev-vdW-DF2": -3.64, "r²SCAN+rVV10": -4.09, "optB88-vdW": -3.65, "RPBE": -1.93}, {"member": "N*, 6 in the cell, or 5.9 a nm²", "note": "Its own record lists doubts.", "rev-vdW-DF2": -3.63, "r²SCAN+rVV10": -3.88, "optB88-vdW": -3.53, "RPBE": -2.41}, {"member": "Si*, 16 in the cell, or 15.7 a nm²", "note": "In DFT a rough band between a minimum of the reactants and one of the products showed no saddle above both, so the top is the highest minimum on it. Its own record lists doubts.", "rev-vdW-DF2": -6.26, "r²SCAN+rVV10": -7.4, "optB88-vdW": -6.24, "RPBE": -4.94}], "agreement": {"margin": 0.05, "all methods but RPBE": {"on_each_member's_sign": {"agree": 7, "disagree": 0}, "on_each_pair's_order": {"agree": 18, "disagree": 0, "too_close_to_tell": 3}}, "all methods": {"on_each_member's_sign": {"agree": 7, "disagree": 0}, "on_each_pair's_order": {"agree": 17, "disagree": 2, "too_close_to_tell": 2}}, "r²SCAN+rVV10 against rev-vdW-DF2": {"on_each_member's_sign": {"agree": 7, "disagree": 0}, "on_each_pair's_order": {"agree": 18, "disagree": 0, "too_close_to_tell": 3}, "mean_difference": -0.466, "mean_absolute_difference_as_percent_of_the_mean_size": 10.6, "mean_absolute_difference_in_changes_between_members_as_percent_of_their_mean_size": 30.7}, "optB88-vdW against rev-vdW-DF2": {"on_each_member's_sign": {"agree": 7, "disagree": 0}, "on_each_pair's_order": {"agree": 19, "disagree": 0, "too_close_to_tell": 2}, "mean_difference": 0.0571, "mean_absolute_difference_as_percent_of_the_mean_size": 1.4, "mean_absolute_difference_in_changes_between_members_as_percent_of_their_mean_size": 4.8}, "RPBE against rev-vdW-DF2": {"on_each_member's_sign": {"agree": 7, "disagree": 0}, "on_each_pair's_order": {"agree": 18, "disagree": 0, "too_close_to_tell": 3}, "mean_difference": 1.44, "mean_absolute_difference_as_percent_of_the_mean_size": 32.7, "mean_absolute_difference_in_changes_between_members_as_percent_of_their_mean_size": 26.1}}}]}